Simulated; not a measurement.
{"formula": "Co5Pd", "space_group": "C2/m", "property": "plasma frequency and Fermi velocity", "method": {"name": "r²SCAN", "program": "The DFT code and BoltzTraP2 26.3.1", "known_error": "In our tests on 28 metals, its plasma frequencies missed the measured ones by 13% in the median and were mostly too high, most of all in the magnets Fe and FeSn, at 1.7 and 2.6 times the measured."}, "notes": ["BoltzTraP2 interpolated the bands from 2018 irreducible k-points. The sums over the Fermi surface are at 300 K, without spin–orbit coupling. The plasma frequency is Drude's, unscreened. All electrons are taken to have one mean free path λ, which isn't calculated. Correlations that make electrons heavier are left out.", "These are the figures of the magnetic order that is given, and can change much with that order.", "The remaining notes are on the crystal's structure and ground state.", "r²SCAN puts the magnetic metals Cr, Fe and Co too low in energy beside many of their compounds, so one that has been made can seem unstable, most of all where that element is among its competing phases.", "r²SCAN can give a metal moments that are too large, or that the real one lacks, and can choose the wrong order."], "values": {"plasma_frequency_eV": 6.52, "rms_fermi_velocity_1e5_m_per_s": 4.93, "resistivity_times_mean_free_path_1e-16_ohm_m2": 7.99, "lowest_plasma_frequency_eV": 6.18, "highest_plasma_frequency_eV": 7.01, "resistivity_times_mean_free_path_along_best_axis_1e-16_ohm_m2": 6.18, "resistivity_times_mean_free_path_along_worst_axis_1e-16_ohm_m2": 9.63, "spin_polarisation_of_current_percent": 64}, "structure": {"cell": {"a": 8.41, "b": 2.547, "c": 7.155, "beta": 114.87}, "sites": [["Co", "2a", 0, 0, 0], ["Co", "4i", 0.3307, 0, 0.1548], ["Co", "4i", 0.3356, 0, 0.6825], ["Pd", "2c", 0, 0, 0.5]], "relaxed_in": "r²SCAN", "starting_structure": "a calculated one from the Alexandria database"}, "ground_state": {"method": "r²SCAN", "program": "dft", "energy_above_hull_meV_per_atom": 68, "magnetic_order": "ferromagnetic"}, "notes_on_the_results": {"notes": ["The plasma frequency is 7.01 eV along b, 6.32 at 8° from the normal to the bc plane and 6.18 at 8° from c, with a root mean square of 6.52.", "The resistivity times λ is 6.18 × 10⁻¹⁶ Ω m² along b, 9.09 at 4° from the normal to the bc plane and 9.63 at 4° from c, with a harmonic mean of 7.99.", "The mean plasma frequency is 5.90 eV for the majority spin and 2.78 eV for the minority spin, which add in squares. In these sums the two spins have 0.13 and 0.64 states per eV and atom, with root-mean-square velocities of 10.9 and 2.30 × 10⁵ m/s. With one relaxation time, the current's spin polarisation is 64%, in favour of the majority spin."]}, "run_times": {"this_property": ["r²SCAN single point with band energies, 9 runs (6 atoms, 1,458 k-points, spin-polarised): from 14 s (bands at 262 k-points) to 30 s (bands at 320 k-points) on 16 vCPUs (AMD EPYC), summing to 3.6 min.", "BoltzTraP2, band interpolation and Boltzmann transport, 3 runs (6 atoms): from 26 s (14 bands, 262 irreducible k-points) to 47 s (15 bands, 2,018 irreducible k-points) on 4 vCPUs (AMD EPYC), summing to 1.8 min.", "Together these used 66 vCPU-minutes."]}}